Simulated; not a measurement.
{"formula": "C14H32B2CoO18", "space_group": "P-1", "property": "refractive index and optical absorption", "method": {"name": "r²SCAN+rVV10 by independent particles, moved to HSE06's gap, without excitons, local fields, phonons or spin–orbit coupling", "program": "dft", "known_error": "We have no test on magnets, and in our tests on 54 other crystals with direct gaps over 1.2 eV, it missed the refractive index measured below the gap by 3% on average."}, "notes": ["The onsets share the error of HSE06's gap. In our tests on 44 magnetic insulators of 3d metals, HSE06 missed the measured gap, mostly an edge of absorption, by 0.7 eV on average, and was usually too wide.", "Coordinates of k are in the reciprocal axes of the conventional cell.", "The remaining notes are on the crystal's structure and ground state.", "Without a U, the gap in r²SCAN+rVV10 of a compound with moments on an open d shell can be several times too narrow.", "r²SCAN+rVV10 can choose the wrong magnetic order, or give one to a crystal that really has none."], "caution": "Some of these results are doubtful; see the notes after them.", "values": {"refractive_index_at_long_wavelengths": 1.61, "electronic_permittivity": 2.58, "refractive_index_at_589_nm": 1.63, "refractive_index_at_589_nm_by_polarisation": {"along a": 1.47, "nearly perpendicular to the ac plane": 1.68, "at 4° from c": 1.72}, "birefringence_at_long_wavelengths": 0.23, "birefringence_at_589_nm": 0.253, "abbe_number": 40, "onset_of_direct_absorption_at_1_per_μm_eV": 5.29, "onset_above_band_gap_eV": 1.36, "onset_of_direct_absorption_at_10_per_μm_eV": 5.68, "direct_absorption_at_589_nm_per_μm": 0, "efficiency_of_an_ideal_solar_cell_0.5_μm_thick_by_direct_absorption_percent": 0.0}, "structure": {"cell": {"a": 6.534, "b": 9.46, "c": 9.751, "alpha": 98.16, "beta": 91.77, "gamma": 107.56}, "sites": [["Co", "1a", 0, 0, 0], ["H", "2i", 0.0055, 0.8949, 0.3692], ["H", "2i", 0.0726, 0.2827, 0.9595], ["H", "2i", 0.1767, 0.7936, 0.0546], ["H", "2i", 0.1851, 0.0583, 0.261], ["H", "2i", 0.1842, 0.2205, 0.237], ["H", "2i", 0.1888, 0.3243, 0.5176], ["H", "2i", 0.2047, 0.3285, 0.7718], ["H", "2i", 0.2101, 0.8397, 0.3581], ["H", "2i", 0.2338, 0.4389, 0.184], ["H", "2i", 0.2394, 0.0226, 0.5483], ["H", "2i", 0.2763, 0.0468, 0.8105], ["H", "2i", 0.3419, 0.6846, 0.2157], ["H", "2i", 0.3966, 0.1696, 0.6369], ["H", "2i", 0.3625, 0.8049, 0.5834], ["H", "2i", 0.372, 0.8085, 0.8357], ["H", "2i", 0.4087, 0.1349, 0.948], ["B", "2i", 0.2752, 0.5592, 0.3701], ["C", "2i", 0.2288, 0.4305, 0.5875], ["C", "2i", 0.2363, 0.4323, 0.7298], ["C", "2i", 0.2753, 0.564, 0.5312], ["C", "2i", 0.2893, 0.5686, 0.8205], ["C", "2i", 0.3016, 0.5701, 0.9733], ["C", "2i", 0.3262, 0.6993, 0.6235], ["C", "2i", 0.3326, 0.7024, 0.7663], ["O", "2i", 0.0407, 0.8153, 0.0668], ["O", "2i", 0.1674, 0.1189, 0.1909], ["O", "2i", 0.1629, 0.9279, 0.3852], ["O", "2i", 0.222, 0.4257, 0.2836], ["O", "2i", 0.2452, 0.4474, 0.0196], ["O", "2i", 0.2624, 0.0889, 0.639], ["O", "2i", 0.2939, 0.0427, 0.91], ["O", "2i", 0.3342, 0.6943, 0.3193], ["O", "2i", 0.3679, 0.6963, 0.0535]], "relaxed_in": "r²SCAN+rVV10", "starting_structure": "a measured one from the Crystallography Open Database"}, "ground_state": {"method": "r²SCAN+rVV10", "program": "dft", "energy_above_hull_meV_per_atom": 101, "magnetic_order": "ferromagnetic", "kind_of_order_is_decided_in_this_method": false}, "notes_on_the_results": {"notes": ["Every transition is moved up by 2.05 eV, which makes the least direct gap 3.93 eV, as in HSE06. That is also its band gap.", "The transition across r²SCAN+rVV10's least direct gap, at the zone-boundary point k = (0, 0.5, 0), is forbidden or nearly so: its Kane energy 2|p|²/m is under 0.01 eV. The first transition at that point whose mean Kane energy is 1 eV or more lies 1.93 eV higher.", "Direct absorption that is under 1 per μm, but can still matter in a thick piece, begins at the least direct gap of 3.93 eV.", "Some polarisation reaches 1 per μm at 5.18 eV, and at 5.79 eV all of them do, a spread of 0.62 eV. The first polarisation lies at 32° from b and the last nearly perpendicular to the ac plane, 13° apart. In between, the strongest absorption falls back to 0.81 per μm, at 5.46 eV.", "Up to 11 eV, the mean ε₂, smoothed by 0.1 eV, has peaks of 2.9 at 6.1 eV, 2.6 at 7.3 eV and 1.2 at 10.4 eV.", "The shift exceeds the gap that it corrects, so the strength of the absorption near the edge is uncertain. Where that absorption is strong, the index is uncertain too, even at long wavelengths. In a magnet one shift for all transitions is crude, and those within an ion's own shell, which colour many such crystals, are missing.", "The remaining notes are on the crystal's structure and ground state.", "The magnetic order is undecided, since the lowest states are too close to rank with confidence."]}, "run_times": {"this_property": ["HSE06 single point with band energies (67 atoms, 18 k-points, bands at 7 k-points, spin-polarised): 96 s on 32 vCPUs (Intel Xeon).", "r²SCAN+rVV10 single point with independent-particle optics (67 atoms, 80 k-points, 40-point k-mesh for the optics, 264 bands, k·p interpolation between the k-points, spin-polarised): 2.4 min on 16 vCPUs (AMD EPYC).", "r²SCAN+rVV10 single point with independent-particle optics, with its SCF unconverged, 2 runs (67 atoms, 80 k-points, 1 k-point for the optics, 89 empty bands, spin-polarised): 6.1 to 13 min each on 16 vCPUs (AMD EPYC).", "r²SCAN+rVV10 single point with independent-particle optics (67 atoms, 80 k-points, 1 k-point for the optics, 89 empty bands, spin-polarised): 8.4 min on 32 vCPUs (Intel Xeon).", "Together these used 11 vCPU-hours."]}}